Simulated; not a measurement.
{"formula": "La12In3Ga", "space_group": "P4/mmm", "property": "plasma frequency and Fermi velocity", "method": {"name": "r²SCAN", "program": "The DFT code and BoltzTraP2 26.3.1", "known_error": "In our tests on 28 metals, its plasma frequencies missed the measured ones by 13% in the median and were mostly too high, most of all in the magnets Fe and FeSn, at 1.7 and 2.6 times the measured."}, "notes": ["BoltzTraP2 interpolated the bands from 1890 irreducible k-points. The sums over the Fermi surface are at 300 K, without spin–orbit coupling. The plasma frequency is Drude's, unscreened. All electrons are taken to have one mean free path λ, which isn't calculated. Correlations that make electrons heavier are left out.", "These are the figures of the magnetic order that is given, and can change much with that order."], "caution": "The crystal's structure or ground state is in some doubt; see the notes after the results.", "structure": {"cell": {"a": 5.046, "c": 20.157}, "sites": [["La", "1a", 0, 0, 0], ["La", "1b", 0, 0, 0.5], ["La", "2g", 0, 0, 0.2547], ["La", "4i", 0, 0.5, 0.1269], ["La", "4i", 0, 0.5, 0.3805], ["In", "1c", 0.5, 0.5, 0], ["In", "2h", 0.5, 0.5, 0.2532], ["Ga", "1d", 0.5, 0.5, 0.5]], "relaxed_in": "r²SCAN", "starting_structure": "a calculated one from the Alexandria database"}, "values": {"plasma_frequency_eV": 3.24, "rms_fermi_velocity_1e5_m_per_s": 3.15, "resistivity_times_mean_free_path_1e-16_ohm_m2": 16.5, "lowest_plasma_frequency_eV": 3.12, "highest_plasma_frequency_eV": 3.3, "resistivity_times_mean_free_path_along_best_axis_1e-16_ohm_m2": 15.6, "resistivity_times_mean_free_path_along_worst_axis_1e-16_ohm_m2": 18.7, "spin_polarisation_of_current_percent": -5}, "ground_state": {"method": "r²SCAN", "program": "dft", "energy_above_hull_meV_per_atom": 24, "magnetic_order": "ferromagnetic", "kind_of_order_is_decided_in_this_method": false}, "notes_on_the_results": {"notes": ["The plasma frequency is 3.30 eV in the ab plane and 3.12 along c, with a root mean square of 3.24.", "The resistivity times λ is 15.6 × 10⁻¹⁶ Ω m² in the ab plane and 18.7 along c, with a harmonic mean of 16.5.", "The mean plasma frequency is 2.24 eV for the majority spin and 2.35 eV for the minority spin, which add in squares. In these sums the two spins have 0.75 and 0.55 states per eV and atom, with root-mean-square velocities of 2.86 and 3.52 × 10⁵ m/s. With one relaxation time, the current's spin polarisation is 5%, in favour of the minority spin.", "The remaining notes are on the crystal's structure and ground state.", "The magnetic order is undecided, since the lowest states are too close to rank with confidence. DFT often gives a metal weak moments that the real one lacks, so this one's may not be real."]}, "run_times": {"this_property": ["r²SCAN single point with band energies, 14 runs (16 atoms, 484 k-points, spin-polarised): from 75 s (bands at 30 k-points) to 5.1 min (bands at 630 k-points) on 16 vCPUs, summing to 35 min.", "BoltzTraP2, band interpolation and Boltzmann transport, 6 runs (16 atoms): from 4 s (29 bands, 30 irreducible k-points) to 35 s (32 bands, 1,890 irreducible k-points) on 4 vCPUs (Intel Xeon), summing to 65 s.", "Together these used 9.4 vCPU-hours."]}}